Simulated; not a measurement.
{"formula": "Cd4TeSe3", "space_group": "P-43m", "property": "Pockels effect", "method": {"name": "r²SCAN perturbation theory for χ⁽²⁾, the Raman tensors and the Born charges, and r²SCAN+rVV10 finite displacements for the vibrations at Γ, in a clamped cell at 0 K and at low optical frequency", "program": "The DFT code, with our own scripts for combining those by Veithen, Gonze and Ghosez's formula", "known_error": "In our tests on three crystals whose gaps in r²SCAN are under 1.5 eV, CdSe's r was 0.9 times the measured one, GaAs's 1.4 times, and CuCl's had the wrong sign."}, "notes": ["r is in Voigt's notation, with x, y and z along a, b and c. Symmetry gives the entries that aren't listed, and all change sign in the inverted crystal.", "Each largest value is over all polarisations of the light and directions of the field. The field's sense, which isn't given, is the one that makes r positive, and its parts' signs follow that.", "A field E changes the refractive index n by −n³rE/2.", "A direction in square brackets is a lattice vector's.", "The values leave out spin–orbit coupling.", "The remaining notes are on the crystal's structure and ground state.", "Without spin–orbit coupling, a narrow gap in r²SCAN+rVV10 of a compound of Sb, Te, Hg or Tl can be too wide as well as too narrow.", "With spin–orbit coupling a gap in r²SCAN+rVV10 is usually too narrow, so it needn't be nearer the real one than the gap without."], "values": {"largest_r_pm_per_V": 4.8, "largest_n3r_pm_per_V": 86.3, "largest_n3r_over_the_permittivity_along_the_field_pm_per_V": 8.48, "of_the_largest_r": {"light_polarised": "along [111]", "field": "along [111]", "electrons_part_pm_per_V": 4.07, "ions_part_pm_per_V": 0.73, "clamped_permittivity_along_the_field": 10.2, "vibrations_that_give_most": [{"frequency_cm-1": 166, "part_pm_per_V": 0.51, "kinetic_energy": "76% on Se and 20% on Cd"}, {"frequency_cm-1": 152, "part_pm_per_V": 0.18, "kinetic_energy": "56% on Te and 37% on Cd"}]}, "r_pm_per_V": {"r41": 4.16}, "electrons_parts_pm_per_V": {"r41": 3.53}, "ions_parts_pm_per_V": {"r41": 0.63}, "refractive_index": 2.62}, "structure": {"cell": {"a": 6.206}, "sites": [["Cd", "4e", 0.2589, 0.2589, 0.2589], ["Te", "1a", 0, 0, 0], ["Se", "3c", 0, 0.5, 0.5]], "relaxed_in": "r²SCAN+rVV10", "starting_structure": "an ordered model of a disordered alloy, made by putting other elements into a structure from the Materials Project or the Crystallography Open Database and relaxing it with the learned potential PET-OMat"}, "ground_state": {"method": "r²SCAN+rVV10", "program": "dft", "energy_above_hull_meV_per_atom": 11, "magnetic_order": "none"}, "notes_on_the_results": {"notes": ["The electrons' response keeps r²SCAN's own gap, which is about 1.0 eV on its k-mesh, though a mesh can miss the band edges. The cell is clamped, as above its acoustic resonances, so the part that a piezoelectric strain adds is left out.", "The product n³r is largest for about the same light and field as r.", "The ratio of n³r to the clamped permittivity along the field is largest for about the same light and field as r."]}, "run_times": {"this_property": ["r²SCAN DFPT Raman tensors and χ⁽²⁾ with their ground state (8 atoms, 4×4×4 k-mesh, 9×9×9 k-mesh for the density and further k-points of its own for the field's response): 4.8 min on 16 vCPUs (AMD EPYC).", "r²SCAN+rVV10 finite-difference Γ-point phonons with their ground state (8 atoms, 5×5×5 k-mesh): 31 s on 16 vCPUs (AMD EPYC).", "r²SCAN DFPT permittivity and Born charges with their ground state (8 atoms, 5×5×5 k-mesh, 7×7×7 k-mesh for the density and further k-points of its own for the field's response): 64 s on 16 vCPUs (AMD EPYC).", "Together these used 1.7 vCPU-hours."]}}